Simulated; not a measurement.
{"formula": "Ca3SnS4", "space_group": "P4/mmm", "property": "refractive index and optical absorption", "method": {"name": "r²SCAN by independent particles, moved to HSE06's gap, without excitons, local fields, phonons or spin–orbit coupling", "program": "dft", "known_error": "In our tests on 54 crystals with direct gaps over 1.2 eV, it missed the refractive index measured below the gap by 3% on average, while Abbe numbers were about a quarter too high, and absorption near the edge was often only half the measured."}, "caution": "Some of these results are doubtful; see the notes after them.", "values": {"refractive_index_at_long_wavelengths": 3.01, "electronic_permittivity": 9.08, "refractive_index_at_589_nm": 3.06, "refractive_index_at_589_nm_by_polarisation": {"across c": 3.27, "along c": 2.71}, "birefringence_at_long_wavelengths": 0.749, "birefringence_at_589_nm": 0.56, "abbe_number": null, "onset_of_direct_absorption_at_1_per_μm_eV": 0.75, "onset_above_band_gap_eV": 0.02, "onset_of_direct_absorption_at_10_per_μm_eV": 1.72, "direct_absorption_at_589_nm_per_μm": 18, "efficiency_of_an_ideal_solar_cell_0.5_μm_thick_by_direct_absorption_percent": 24.0}, "structure": {"cell": {"a": 4.05, "c": 11.494}, "sites": [["Ca", "1a", 0, 0, 0], ["Ca", "2h", 0.5, 0.5, 0.2491], ["Sn", "1b", 0, 0, 0.5], ["S", "1c", 0.5, 0.5, 0], ["S", "1d", 0.5, 0.5, 0.5], ["S", "2g", 0, 0, 0.2468]], "relaxed_in": "r²SCAN", "starting_structure": "a calculated one from the Alexandria database"}, "ground_state": {"method": "r²SCAN", "program": "dft", "energy_above_hull_meV_per_atom": 34, "magnetic_order": "none"}, "notes_on_the_results": {"notes": ["Every transition is moved up by 0.18 eV, which makes the least direct gap 0.75 eV, as in HSE06. That is also its band gap, to within 0.02 eV.", "The transition across r²SCAN's least direct gap, at X, is allowed: its Kane energy 2|p|²/m is 2.55 eV, as a mean over polarisations (3.8 across c and 0.00 along c).", "Some polarisation reaches 1 per μm at 0.75 eV, and at 2.29 eV all of them do, a spread of 1.54 eV. By axis, it is first reached at 0.75 eV across c and 2.29 eV along c.", "Up to 8 eV, the mean ε₂, smoothed, has peaks of 2.8 at 0.9 eV, 8.4 at 2.6 eV, 10 at 5.2 eV and 6.2 at 7.4 eV.", "Light of 589 nm lies above the direct gap, so the index there is the real part of a complex one, which we haven't tested and which can change fast with the wavelength. The mean index doesn't rise from 656 nm to 486, where it is 3.13 and 3.09, so it has no Abbe number.", "Sunlight (AM1.5G) offers 58.5 mA/cm² above the band gap of 0.74 eV, of which a film 500 nm thick on a mirror, with no reflection at its front, absorbs 57.0. With only the radiative loss of a perfect absorber with that gap, a film's efficiency would be 24.0%.", "Spin–orbit coupling, which is left out, narrows the least direct gap by 0.05 eV, and may move the onsets by as much.", "The onsets share the error of HSE06's gap. In our tests on 27 semiconductors to which it gave under 1 eV, HSE06 missed the measured gap by 0.2 eV on average.", "The remaining notes are on the crystal's structure and ground state.", "At its size, the gap in r²SCAN is typically 20 to 40% too narrow, by our tests, and can be under half the real one."]}, "run_times": {"this_property": ["HSE06 single point with band energies (8 atoms, 147 k-points, bands at 5 k-points): 26 s on 16 vCPUs (AMD EPYC).", "r²SCAN single point with independent-particle optics, 2 runs (8 atoms, 100 k-points): 9 s (1 k-point for the optics, 28 empty bands) and 2.2 min (51 empty bands) on 4 vCPUs (AMD EPYC).", "Together these used 16 vCPU-minutes."]}}